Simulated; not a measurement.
{"fragment": "CH3N(CH2)CHC(CH2)O", "formula": "C5H8NO", "face": "Cu(111)", "about": "Part of a network of reactions for the thermal atomic layer deposition of Cu on itself. The slab was cut from the crystal at rev-vdW-DF2's lattice (a = 3.608 Å), and is 6.2 Å thick, with its lowest 50% of atoms held. In rev-vdW-DF2's tests of this slab with Cl, CO and an adatom, a finer k-mesh than the energies' moved an energy of adsorption by up to 0.02 eV (1.4%), a wider cell (where the site was the same) by 0.03 eV (2.2%), and more held layers by 0.04 eV (3.0%), where the percentages are of those energies' mean size.", "method": "Plane-wave PAW DFT. rev-vdW-DF2 made the structures and vibrations, from starts that learned potentials proposed, and r²SCAN+rVV10, optB88-vdW and RPBE are single points on those structures. optB88-vdW is close kin to rev-vdW-DF2, so their agreement shows little, and RPBE has no dispersion, so it binds large fragments too weakly. A star marks what is adsorbed. Each fragment is alone in its cell on a clean face, where a film that grows is crowded and rough. Energies are electronic, with no zero-point energy unless they say so. The slab is Cu64, with its lowest 32 atoms held, in a cell of 0.90 nm² by 22.5 Å, with a dipole correction. Its k-mesh is 2×2 shifted for structures and 4×4 shifted for energies, which are extrapolated from a Gaussian smearing of 0.2 eV. Each energy had a search for lower electronic states. rev-vdW-DF2's also tested for a magnet, and the other methods have spin only where it found one. Free molecules and solids were relaxed in rev-vdW-DF2 too, in cells and meshes of their own, and each method has one cutoff for them and the slab. Atoms count as bonded within 1.22 times the sum of their covalent radii plus 0.1 Å, and hollows of different stacking aren't told apart. Wavenumbers are with the slab held still, so by the reduced mass the stretch of a bond to one of its atoms is too low, by up to about half where that atom is much the lighter.", "search": "The learned potential PET-MAD relaxed 112 starts, which were made by docking it at random sites. It then tried 96 changes to the lowest. Another learned potential relaxed 144 more starts. DFT relaxed 5 of the proposed structures.", "known_errors": ["Against 9 binding energies of H, O and small molecules on Ru, Rh and Ir, derived from measurements, the mean absolute error was 0.33 eV (29% of the mean size) in rev-vdW-DF2, 0.49 (43%) in r²SCAN+rVV10, 0.33 (29%) in optB88-vdW and 0.29 (25%) in RPBE. In rev-vdW-DF2, all of them were too strong. RPBE's error is mostly that of NH₃ and two alkanes, which it binds too weakly or not at all. In rev-vdW-DF2, 7 differences between them of over 0.2 eV (0.61 on average) were 25% off, and 100% had the right sign. So rev-vdW-DF2 missed our pass mark (0.2 eV and 25%, with differences under 50% off and 85% right in sign). Trends between faces are barely tested. No measured case had a halogen, a precursor or a large ligand, or was on Mo or a compound.", "A random 75 early fragments were searched again, about three times as hard and from another seed. In rev-vdW-DF2 that found a state over 0.1 eV lower (3% of a mean formation energy) in 6 of them, by at most 0.8 eV. The larger ones among them had had about 50 to 65 starts on PET-MAD, where later ones have 112."], "first_starts_that_became_something_else_on_PET-MAD": {"cyclo[CH(C(CH2)(O))CH2N(CH3)]*": 2, "cyclo[C(O)CH2CH2N(CH3)CH]*": 1}, "formation_energy_eV": {"reaction": "5 CH4(g) + H2O(g) + NH3(g) → CH3N(CH2)CHC(CH2)O* + 8.5 H2(g)", "rev-vdW-DF2": 6.23, "r²SCAN+rVV10": 6.63, "optB88-vdW": 6.08, "RPBE": 8.79, "range": "2.71 eV, 39% of their mean size (0.55 eV without RPBE)", "signs": "agree"}, "in_rev-vdW-DF2": {"bonded": "C to 1 Cu (×3); O to 1 Cu", "bonds_to_the_slab_Å": {"C1–Cu(s)": [2.08], "O5–Cu(s)": [2.02], "C6–Cu(s)": [2.32], "C9–Cu(s)": [2.12]}, "own_bonds_Å": {"C1–C4": 1.44, "C4–O5": 1.3, "C4–C6": 1.46, "C6–N8": 1.37, "N8–C9": 1.4, "N8–C12": 1.45}, "bader_charge_e": -0.52, "bader_charges_e": {"C1": -0.18, "C4": 0.73, "O5": -1.13, "C6": 0.31, "N8": -1.1, "C9": 0.22, "C12": 0.32}, "work_function_eV": {"clean": 5.02, "with_it": 4.01}, "d_band_centre_of_the_bonded_atoms_when_clean_eV": -2.44, "largest_move_of_a_slab_atom_Å": 0.17, "wavenumbers_cm-1": "60 70 89 118 135 184 243 260 274 320 364 383 461 490 601 632 660 696 754 826 865 918 937 989 1072 1079 1100 1173 1243 1341 1355 1379 1396 1413 1418 1430 1461 2737 3002 3014 3014 3062 3089 3094 3105", "poses_and_their_eV_above_it_on_the_structures_mesh": [["C to 1 Cu (×3); O to 1 Cu", 0.0], ["C to 1 Cu (×3); O to 1 Cu", 0.03], ["C to 1 Cu (×3); O to 1 Cu", 0.16], ["C to 1 Cu (×3); O to 1 Cu; N to 1 Cu", 0.35], ["C to 1 Cu (×4); O to 1 Cu; N to 1 Cu", 0.46]], "structure_Å": "C1 0.00 0.00 2.18; H2 0.94 0.39 2.58; H3 -0.89 0.56 2.49; C4 -0.18 -1.43 2.18; O5 -1.36 -1.95 2.02; C6 1.00 -2.27 2.37; H7 1.89 -1.78 2.73; N8 0.93 -3.61 2.69; C9 -0.07 -4.48 2.26; H10 0.03 -5.47 2.71; H11 -1.07 -4.04 2.34; C12 2.18 -4.22 3.11; H13 2.76 -4.55 2.22; H14 2.79 -3.51 3.68; H15 1.97 -5.11 3.73; Cu(s) 0.02 0.00 0.10; Cu(s) -1.38 -2.34 0.03; Cu(s) 1.32 -2.26 0.06; Cu(s) -0.03 -4.58 0.15"}, "run_times": ["a search for a fragment's poses with the learned potential PET-MAD (79 atoms): 775 s on 16 vCPUs (Intel Xeon).", "relaxations with a learned potential, and not DFT (79 atoms): 16 s on one shared H100.", "rev-vdW-DF2 relaxation of a slab, 6 runs (64 to 79 atoms): 33 to 199 s each on 16 vCPUs (AMD EPYC, Intel Xeon).", "rev-vdW-DF2 single point on a slab, with a search for lower electronic states, 3 runs (64 to 79 atoms): 61 to 341 s each on 16 vCPUs (AMD EPYC, Intel Xeon).", "r²SCAN+rVV10 single point on a slab, with a search for lower electronic states, 2 runs (64 to 79 atoms): 156 to 171 s each on 16 vCPUs (AMD EPYC).", "optB88-vdW single point on a slab, with a search for lower electronic states, 2 runs (64 to 79 atoms): 51 to 132 s each on 16 vCPUs (AMD EPYC, Intel Xeon).", "RPBE single point on a slab, with a search for lower electronic states, 2 runs (64 to 79 atoms): 42 to 63 s each on 16 vCPUs (AMD EPYC).", "rev-vdW-DF2 force constants of an adsorbate by finite differences in the DFT code, 3 runs (79 atoms): 392 to 720 s each on 16 vCPUs (AMD EPYC, Intel Xeon)."]}